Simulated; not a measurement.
{"formula": "Pt(NH3)2(OH)Cl·H2O", "space_group": "P2_1/c", "property": "effective masses", "method": {"name": "r²SCAN+rVV10 without spin–orbit coupling or phonons, as the bare bands' conductivity masses, averaged over each edge's carriers at 300 K", "program": "The DFT code and BoltzTraP2 26.3.1"}, "notes": ["A carrier's mass is the harmonic mean over directions.", "The distance to the next band is the least at one k-point, among the states within 0.1 eV of the edge.", "A density-of-states mass gives the effective density of states at 300 K, and can lie under the conductivity mass where a band isn't parabolic.", "Spin–orbit coupling on its heavy atoms can change the masses markedly.", "Values are capped at 50 mₑ. A heavier mass is only rough, and the interpolation's noise can make it far too light.", "Coordinates of k are in the reciprocal axes of the conventional cell.", "The remaining notes are on the crystal's structure and ground state.", "In a crystal of molecules, the gap in r²SCAN+rVV10 was typically 35 to 45% narrower than by G₀W₀ in our tests.", "With spin–orbit coupling a gap in r²SCAN+rVV10 is usually too narrow, so it needn't be nearer the real one than the gap without."], "caution": "Some of these results are doubtful; see the notes after them.", "structure": {"cell": {"a": 7.733, "b": 4.176, "c": 18.868, "beta": 110.03}, "sites": [["N", "4e", 0.1232, 0.1985, 0.1093], ["N", "4e", 0.3031, 0.2419, 0.3766], ["H", "4e", 0.0072, 0.7692, 0.2383], ["H", "4e", 0.0779, -0.0231, 0.0877], ["H", "4e", 0.2221, 0.1602, 0.1606], ["H", "4e", 0.1837, 0.197, 0.5746], ["H", "4e", 0.2596, 0.0308, 0.8591], ["H", "4e", 0.2659, 0.7559, 0.24], ["H", "4e", 0.3572, 0.1405, 0.3394], ["H", "4e", 0.4056, 0.2588, 0.4278], ["H", "4e", 0.4768, 0.6972, 0.2557], ["Pt", "4e", 0.0902, 0.5296, 0.8844], ["O", "4e", 0.0683, 0.5933, 0.221], ["O", "4e", 0.3896, 0.6342, 0.7562], ["Cl", "4e", 0.2671, 0.6936, 0.0041]], "relaxed_in": "r²SCAN+rVV10", "starting_structure": "a calculated one from the Materials Project"}, "values": {"electron_mass_mₑ": 3.7, "electron_masses_by_direction_mₑ": {"along a": 1.8, "along b": 4.4, "normal to the ab plane": "over 50"}, "electron_density_of_states_mass_mₑ": 9.8, "effective_density_of_conduction_states_at_300_K_per_cm3": 7.7e+20, "conduction_bottom_at": "near k = (0.22, 0.21, −0.39)", "distance_to_the_next_conduction_band_eV": 0.0, "hole_mass_mₑ": 47, "hole_masses_by_direction_mₑ": {"at 19° from the normal to the ab plane": 29, "along b": 42, "at 19° from a": "over 50"}, "hole_density_of_states_mass_mₑ": 23, "effective_density_of_valence_states_at_300_K_per_cm3": 2.7e+21, "valence_top_at": "near k = (0, 0.2, 0)", "distance_to_the_next_valence_band_eV": 0.0}, "ground_state": {"method": "r²SCAN+rVV10", "program": "dft", "energy_above_hull_meV_per_atom": 62, "magnetic_order": "none"}, "notes_on_the_results": {"notes": ["Electrons, whose edge lies at a point near k = (0.22, 0.21, −0.39): 1.77 mₑ along a, 4.39 along b and 69 normal to the ab plane, with a harmonic mean of 3.71. Their density-of-states mass, with all bands and valleys, is 9.84 mₑ. At the edge's own wavevector, the next band lies 0.31 eV higher. Among the states within 0.1 eV of the edge, that vertical distance falls to zero.", "The valence band comes within 0.02 eV of its top at a point near k = (0.22, 0.21, −0.39) too.", "Holes, whose edge lies at a point near k = (0, 0.2, 0): 29.2 mₑ at 19° from the normal to the ab plane, 42.3 along b and 160 at 19° from a, with a harmonic mean of 46.8. Their band comes within 0.02 eV of that edge at a point near k = (0.22, 0.21, −0.39), where the gap counts as direct. Their density-of-states mass, with all bands and valleys, is 22.6 mₑ. At the edge's own wavevector, the next band lies 0.05 eV lower. Among the states within 0.1 eV of the edge, that vertical distance falls to zero.", "A check of the slopes at some points suggests that the interpolation makes the holes about 11% too heavy."], "on_the_method": {"known_error": "We have no test on crystals of molecules or on bands as narrow as its electrons' and holes', whose masses depend strongly on the functional, and whose real carriers often hop as small polarons."}}, "run_times": {"this_property": ["r²SCAN+rVV10 single point with band energies, 7 runs (60 atoms, 16 k-points): from 12 s (bands at 2 k-points) to 86 s (bands at 320 k-points) on 16 vCPUs (Intel Xeon), summing to 6.1 min.", "BoltzTraP2, band interpolation and Boltzmann transport (60 atoms, 9 bands, 654 irreducible k-points): 17 s on 4 vCPUs (AMD EPYC).", "Together these used 99 vCPU-minutes."]}}